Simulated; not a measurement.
{"material": "amorphous Ca₄₀Al₃₈Si₂₂ oxide", "nominal_atomic_percent": {"Al": 15.77, "Ca": 16.6, "O": 58.51, "Si": 9.13}, "how_its_cells_were_made": "The learned potential PET-MAD-S 1.6 cooled 6 melts of about 101 atoms (starting temperature 3800 to 4000 K) at 83 to 88 K/ps, with its pressure corrected to DFT's, to 45% of their starting temperature, and then to 300 K in a few ps. VASP, in r²SCAN+rVV10 without spin, then relaxed each glass's atoms and volume at 0 K. Springs kept the hot anions from pairing. So fast a quench leaves more disorder than a real glass has, and the composition may really crystallise or unmix.", "cell": "Number 1 of 6. One cell's values scatter about the glass's.", "atoms_in_the_cell": {"Al": 16, "Ca": 17, "O": 59, "Si": 9}, "structure": {"method": "A learned potential's quench, last relaxed in r²SCAN+rVV10 by our DFT code.", "cubic_cell_side_angstrom": 11.141, "positions_angstrom": {"Al": [[0.58, 3.24, 5.76], [5.88, 10.76, 3.97], [4.72, 7.53, 0.0], [10.14, 4.85, 3.63], [3.88, 3.84, 6.38], [4.62, 2.31, 8.82], [6.9, 8.89, 9.26], [7.35, 10.52, 6.88], [1.08, 1.08, 3.86], [1.87, 3.76, 8.5], [9.67, 9.79, 5.12], [9.87, 5.26, 6.51], [6.69, 5.6, 1.78], [10.33, 7.22, 4.76], [9.79, 6.96, 1.64], [7.11, 3.56, 10.35]], "Ca": [[2.37, 4.21, 2.94], [1.27, 1.62, 10.64], [3.29, 9.14, 2.5], [10.78, 10.45, 1.78], [1.61, 7.12, 7.55], [10.03, 1.37, 7.58], [4.38, 8.58, 5.72], [6.52, 2.71, 2.48], [7.42, 7.1, 6.06], [10.55, 4.52, 10.1], [1.73, 6.68, 10.89], [6.4, 2.05, 5.99], [7.28, 8.43, 2.55], [2.15, 0.8, 7.22], [4.05, 10.42, 10.68], [4.1, 4.17, 0.01], [9.93, 8.55, 10.35]], "O": [[2.42, 10.04, 6.07], [5.2, 9.25, 3.58], [1.27, 5.35, 8.98], [3.45, 0.18, 1.58], [8.9, 1.29, 1.87], [7.66, 10.41, 9.78], [9.53, 3.74, 2.46], [3.86, 4.88, 7.81], [5.51, 8.77, 10.23], [8.83, 8.28, 4.71], [0.91, 8.51, 9.24], [3.25, 8.33, 0.48], [9.01, 10.61, 6.44], [0.59, 1.48, 5.5], [5.68, 3.53, 9.42], [9.8, 10.99, 3.85], [8.76, 6.04, 7.61], [11.09, 6.49, 6.2], [7.37, 10.69, 3.01], [5.7, 6.95, 1.31], [0.21, 10.85, 8.09], [0.46, 4.08, 4.25], [10.57, 6.54, 0.14], [7.4, 0.95, 7.83], [9.49, 8.69, 1.48], [6.15, 10.88, 5.68], [8.21, 6.34, 2.09], [2.48, 8.14, 4.35], [6.25, 6.18, 8.24], [5.57, 6.72, 5.0], [2.07, 3.49, 6.69], [10.71, 6.52, 3.13], [5.11, 1.12, 3.51], [7.85, 1.83, 4.24], [5.4, 0.81, 9.52], [9.13, 5.56, 4.92], [8.19, 4.81, 9.76], [0.06, 8.89, 5.13], [0.21, 10.51, 10.77], [4.35, 2.19, 7.08], [0.23, 1.61, 2.4], [2.61, 1.87, 3.58], [3.69, 4.73, 4.75], [0.53, 2.62, 8.81], [5.75, 4.15, 5.83], [6.63, 4.17, 0.77], [3.05, 2.78, 9.51], [6.85, 8.97, 7.5], [5.99, 4.81, 3.23], [4.25, 2.75, 1.75], [2.28, 4.93, 0.92], [3.93, 7.46, 7.64], [7.99, 7.52, 9.64], [10.27, 3.6, 6.69], [2.4, 10.93, 9.37], [7.75, 1.93, 10.29], [4.28, 6.23, 10.01], [10.54, 2.71, 0.23], [1.4, 10.46, 3.58]], "Si": [[1.62, 9.39, 4.85], [0.96, 10.14, 9.33], [5.28, 5.18, 4.65], [7.76, 6.1, 8.89], [7.06, 0.75, 9.44], [8.49, 0.67, 3.35], [4.58, 6.2, 8.4], [3.8, 1.43, 2.55], [10.12, 2.43, 1.73]]}}, "density": {"method": "The volume that VASP's r²SCAN+rVV10 gave after the learned potential's quench.", "known_error": "It was 4% from the measured density (root mean square) in 45 oxide glasses and dense films.", "g_per_cm3": 2.77}, "thermal_conductivity": {"method": "Calculated by the harmonic theory of Allen and Feldman, in r²SCAN+rVV10 without spin, by our plane-wave PAW DFT code. That relaxed the cell's atoms again at its volume, to 0.003 eV/Å, and found its force constants by perturbation theory, at 500 eV and Γ. They were interpolated to 4×4×4 wavevectors, with the long-ranged forces of the Born charges. A mode's diffusivity sums its couplings to the others by the heat flux, and we gave that sum's delta function a Gaussian's standard deviation of 1.2 meV, which is four spacings of the lower half of the modes. The modes have Bose–Einstein statistics, and the structure is frozen at every temperature. Anharmonicity, the long free paths of sound waves, any electrons' heat and a film's interfaces are left out.", "known_error": "It usually reads low, and it failed its check on films. For about 55 bulk oxide glasses at room temperature, it gave a median 0.8 of the measured value, and 0.65 to 1.1 for eight in ten. About a quarter of those were measured as diffusivities, which we multiplied by our own heat capacities. For 19 oxide and nitride films the median was 0.8 too, but that range was 0.5 to 1.6, and it predicted the changes between one laboratory's films no better than assuming none. In–Zn and In–Ga–Zn oxides read 0.45 to 0.75, and no oxide of Hf or Zr could be checked. Other temperatures are nearly unchecked, and the cold values can be much lower still, as Si₃N₄'s was at 100 K.", "at_300_k_w_per_m_k": 0.937, "along_x_y_and_z_at_300_k_w_per_m_k": [0.866, 1.03, 0.912], "by_temperature_w_per_m_k": {"100 K": 0.483, "150 K": 0.67, "200 K": 0.793, "250 K": 0.877, "300 K": 0.937, "400 K": 1.01, "500 K": 1.06, "600 K": 1.08}}, "dielectric_response": {"method": "Perturbation theory in r²SCAN+rVV10 by our DFT code, on a shifted 2×2×2 mesh, with the ions' part from the harmonic modes at Γ. One soft mode can dominate that part in a cell.", "known_error": "These weren't themselves checked against measurements. In 356 oxide cells both constants were a median 2% above those of a method in VASP, whose static constant erred by about 25% against measured oxides. That one was 1.6 to 1.8 times too high for five of nine films with much La or Zr, and only 0.4 to 0.6 of the four highest measured constants, those of Nb₂O₅, SrTa₂O₆, LaLuO₃ and a bismuth borate.", "electronic_dielectric_constant": 2.69, "static_dielectric_constant": 8.04, "mean_born_charges_e": {"Al": 2.55, "Ca": 2.31, "O": -1.81, "Si": 2.99}}, "run_times": ["r²SCAN+rVV10 relaxation, perturbation theory with a field and Allen–Feldman sums in our DFT code (101 atoms): 409 s on 16 vCPUs (AMD EPYC)."]}